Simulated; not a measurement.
{"reaction": "Hf(CH2tBu)(NMe2)3 → Hf(NMe2)3 + CH2tBu", "what": "Loss of CH2tBu from tris(dimethylamido)(neopentyl)hafnium as a radical, in the gas", "ligands": {"CH2tBu": "neopentyl", "NMe2": "dimethylamido"}, "about": "Each species is calculated as one uncharged molecule in vacuum, in its lowest form found, whatever its form in a real solid, liquid or vapour. Molecules are chosen to fill series, and some have never been made.", "series": ["Loss of CH2tBu from M(CH2tBu)(NMe2)3 as a radical, in the gas", "Loss of X from Hf(NMe2)3X as a radical, in the gas"], "method": {"program": "The DFT code, in Gaussian basis sets, with all electrons and scalar relativity (X2C).", "structures": "Shapes, conformers and spins were searched with the learned potential OrbMol-v2. The lowest few of each spin were then relaxed in PBE0-D3(BJ), which also gave the harmonic vibrations. That used x2c-TZVPPall on C and H, and the energies' basis on other atoms.", "energies": "Single points on those structures, each with a search for lower electronic states, in x2c-TZVPPall (quadruple zeta from K on) with added diffuse functions, and with no counterpoise correction. Open shells are unrestricted, and so is a singlet where that lowers it. Each species has the spin that is lowest in ωB97M-V, which is the main method. ωB97M(2) is a double hybrid. Its second-order term can fail badly for a partly filled d shell, above all in the first row.", "CCSD(T)": "On restricted Hartree–Fock orbitals, in x2c-TZVPPall, plus MP2's change on going to x2c-QZVPPall with added diffuse functions. Hf to Hg instead have cc-pwCVTZ-PP and cc-pwCVQZ-PP, with core potentials. The valence is correlated, with any shells just under it, and the rest is frozen. It isn't extrapolated to a complete basis.", "thermal_terms": "An ideal gas at 1 bar, of rigid rotors with PBE0-D3(BJ)'s unscaled harmonic vibrations. The entropy of modes under about 100 cm⁻¹ is damped by Grimme's formula. Only one conformer counts, so entropies and free energies of floppy molecules are rough. All the methods share these terms, and the spin–orbit shift.", "charges_and_bond_orders": "Intrinsic charges and spin populations come from the DFT code's own form of intrinsic atomic orbitals, and bond orders are Wiberg–Mayer indices in similar orbitals.", "spin_orbit_coupling": "Its shift is that of self-consistent two-component PBE0, in a triple-zeta basis with spin–orbit core potentials on heavy atoms. A light degenerate radical has its first-order lowering instead, and a free F, Cl or Br atom has its hydride's shift plus that lowering (an atom's from the DFT code's built-in PBE atom)."}, "check_against_measurements": "This reaction counts as unchecked, as the check had too few cases like it. On 30 measured transition metals' bond enthalpies (nearly all to F, Cl or methyl, and none of them to Zr or Hf), ωB97M-V is off by a mean of 18 kJ/mol (4.8%), and passes the marks that were set beforehand.", "check_of_the_search": "Of 139 random reactions that were searched again, with 2.5 times the effort and other random starts, 0 of 263 species and 2 of 32 saddles came out over 4 kJ/mol lower. The largest fall in a barrier was 41 kJ/mol (13%). The reaction enthalpies moved by a mean of 0.1 kJ/mol (0.04%). That leaves out 1 whose repeat hadn't ended.", "products_less_reactants": {"enthalpy_at_298_K_kJ_per_mol": {"ωB97M-V": 328.6, "PBE0-D3(BJ)": 306.6, "r²SCAN-D4": 291.0, "ωB97M(2)": 327.0, "CCSD(T)": 320.1}, "agreement": "The 5 values agree on its sign. They span 38 kJ/mol, or 11% of ωB97M-V's.", "its_parts_kJ_per_mol": {"ωB97M-V electronic energy": 335.9, "spin–orbit shift": 0.4, "PBE0-D3(BJ) zero-point energy": -9.4, "heating to 298 K": 1.6}, "PBE0-D3(BJ)_entropy_at_298_K_J_per_mol_K": 203, "ωB97M-V_Gibbs_energy_at_1_bar_kJ_per_mol": {"298 K": 268, "500 K": 225, "700 K": 183}, "D3(BJ)_dispersion's_part_of_PBE0's_value_kJ_per_mol": 28.1}, "the_broken_bond_in_PBE0-D3(BJ)": {"ligand": "CH2tBu", "distances_Å": {"Hf–C": 2.251}, "bond_order": 0.77, "relaxed_force_constant_N_per_m": 166, "ligand's_intrinsic_charge_e": -0.44, "ligand's_Bader_charge_e": -0.6, "electronic_energy_to_part_the_unrelaxed_fragments_kJ_per_mol": 365, "their_relaxation_afterwards_kJ_per_mol": {"the rest": -7, "the ligand": -43}}, "ceilings_on_the_rate": {"method": "A rough ceiling, as no path was searched: the equilibrium constant, times the rate at which the two products would rejoin if every collision of hard spheres 5 Å across did so, and at most kT/h. A barrier to rejoining, a change of spin or the need to line up makes the real rate lower, perhaps by powers of ten. It's the forward rate alone, in the high-pressure limit, so a small molecule at a reactor's pressure can be far slower, and a surface far faster. The rates aren't checked against measurements, and an error of 10 kJ/mol changes one 8-fold at 300 °C. The methods share their entropies, whose error can be tenfold too, and isn't in the spread.", "200 °C": {"log10_of_the_rate_per_s": {"ωB97M-V": -15.8, "PBE0-D3(BJ)": -13.4, "r²SCAN-D4": -11.6, "ωB97M(2)": -15.6, "CCSD(T)": -14.9}, "spread_across_methods_in_powers_of_ten": 4.2, "in_ωB97M-V": {"set_by": "the products' parting", "ΔH_kJ_per_mol": 327, "log10_of_the_prefactor_of_exp(−ΔH/RT)_per_s": 20.3}}, "300 °C": {"log10_of_the_rate_per_s": {"ωB97M-V": -9.5, "PBE0-D3(BJ)": -7.4, "r²SCAN-D4": -6.0, "ωB97M(2)": -9.3, "CCSD(T)": -8.7}, "spread_across_methods_in_powers_of_ten": 3.4, "in_ωB97M-V": {"set_by": "the products' parting", "ΔH_kJ_per_mol": 326, "log10_of_the_prefactor_of_exp(−ΔH/RT)_per_s": 20.3}}, "400 °C": {"log10_of_the_rate_per_s": {"ωB97M-V": -5.0, "PBE0-D3(BJ)": -3.3, "r²SCAN-D4": -2.1, "ωB97M(2)": -4.9, "CCSD(T)": -4.3}, "spread_across_methods_in_powers_of_ten": 2.9, "in_ωB97M-V": {"set_by": "the products' parting", "ΔH_kJ_per_mol": 325, "log10_of_the_prefactor_of_exp(−ΔH/RT)_per_s": 20.2}}}, "species": [{"species": "Hf(CH2tBu)(NMe2)3", "name": "tris(dimethylamido)(neopentyl)hafnium", "formula": "C11H29HfN3", "spin": "singlet", "starts_relaxed": {"by the learned potential": 40, "by DFT, until clearly higher": 2}, "in_PBE0-D3(BJ)": {"bonds_to_the_centre": [{"ligand": "CH2tBu", "count": 1, "distances_Å": {"Hf–C": 2.251}, "bond_order": 0.77, "relaxed_force_constant_N_per_m": 166, "ligand's_intrinsic_charge_e": -0.44}, {"ligand": "NMe2", "count": 3, "distances_Å": {"Hf–N": 2.023}, "bond_order": 1.0, "relaxed_force_constant_N_per_m": 311, "ligand's_intrinsic_charge_e": -0.31}], "angles_degrees": {"C–Hf–N": [102, 107, 111], "N–Hf–N": [111, 113]}, "centre's_charge_e": {"intrinsic": 1.35, "Bader": 2.38}, "dipole_moment_D": 1.59, "highest_filled_level_eV": -6.05, "orbital_gap_eV": 5.72, "zero_point_energy_kJ_per_mol": 1028.2, "entropy_at_298_K_J_per_mol_K": 670, "strongest_harmonic_infrared_bands_[cm⁻¹,km/mol]": [[985, 331], [1294, 154], [2969, 584], [3006, 320], [3108, 135]], "atoms_Å": "Hf 0.000 0.000 0.000; C 3.586 -2.360 -1.868; C 2.934 -1.169 -1.164; C 3.735 -0.852 0.096; C 2.973 0.030 -2.109; C 1.484 -1.498 -0.789; H 3.569 -3.244 -1.225; H 4.628 -2.152 -2.130; H 3.049 -2.607 -2.788; H 3.745 -1.711 0.771; H 3.300 -0.011 0.640; H 4.772 -0.603 -0.147; H 2.378 -0.162 -3.006; H 3.996 0.254 -2.424; H 2.568 0.929 -1.634; H 0.974 -1.890 -1.686; H 1.487 -2.348 -0.089; C -1.013 0.496 -2.730; N -0.541 1.182 -1.550; C -0.470 2.606 -1.738; H -1.055 -0.587 -2.567; H -0.355 0.665 -3.595; H -2.024 0.819 -3.015; H -1.451 3.030 -1.996; H 0.223 2.878 -2.548; H -0.130 3.102 -0.826; C -1.226 -2.147 1.620; N -1.528 -1.184 0.589; C -2.880 -1.292 0.110; H -1.862 -2.015 2.508; H -1.358 -3.180 1.268; H -0.185 -2.057 1.952; H -3.070 -0.556 -0.674; H -3.088 -2.289 -0.304; H -3.610 -1.116 0.913; C 1.711 2.107 1.282; N 0.768 1.051 1.557; C 0.495 0.928 2.965; H 2.675 1.940 1.785; H 1.335 3.087 1.610; H 1.923 2.183 0.210; H -0.238 0.141 3.153; H 0.091 1.861 3.382; H 1.403 0.685 3.536"}}, {"species": "Hf(NMe2)3", "name": "tris(dimethylamido)hafnium", "formula": "C6H18HfN3", "spin": "doublet", "⟨S²⟩_in_ωB97M-V": 0.752, "starts_relaxed": {"by the learned potential": 32, "by DFT, until clearly higher": 1}, "in_PBE0-D3(BJ)": {"bonds_to_the_centre": [{"ligand": "NMe2", "count": 3, "distances_Å": {"Hf–N": 2.024}, "bond_order": 1.01, "relaxed_force_constant_N_per_m": 302, "ligand's_intrinsic_charge_e": -0.33}], "angles_degrees": {"N–Hf–N": [120]}, "centre's_charge_e": {"intrinsic": 0.98, "Bader": 1.86}, "centre's_intrinsic_spin_population": 1.04, "dipole_moment_D": 0.32, "highest_filled_level_eV": -4.0, "orbital_gap_eV": 3.04, "zero_point_energy_kJ_per_mol": 639.5, "entropy_at_298_K_J_per_mol_K": 534, "strongest_harmonic_infrared_bands_[cm⁻¹,km/mol]": [[984, 354], [1293, 151], [2971, 678], [3010, 225], [3069, 131]], "atoms_Å": "Hf 0.000 0.000 0.000; C 2.575 1.302 -0.858; N 1.780 0.101 -0.957; C 2.414 -0.897 -1.779; H 2.723 1.781 -1.837; H 3.569 1.097 -0.437; H 2.100 2.036 -0.198; H 3.382 -1.215 -1.366; H 2.600 -0.523 -2.796; H 1.783 -1.784 -1.875; C -2.120 1.656 1.350; N -0.992 1.705 0.450; C -0.739 3.041 -0.024; H -1.969 2.306 2.224; H -3.052 1.972 0.860; H -2.275 0.643 1.735; H 0.094 3.054 -0.732; H -1.612 3.456 -0.546; H -0.493 3.728 0.798; C -0.179 -3.003 0.102; N -0.945 -1.782 0.170; C -2.350 -2.036 0.350; H 0.892 -2.793 0.006; H -0.301 -3.609 1.011; H -0.474 -3.627 -0.754; H -2.553 -2.567 1.292; H -2.920 -1.104 0.363; H -2.756 -2.652 -0.465"}}, {"species": "CH2tBu", "name": "neopentyl radical", "formula": "C5H11", "smiles": "[CH2]C(C)(C)C", "spin": "doublet", "⟨S²⟩_in_ωB97M-V": 0.753}], "run_times": ["search over shapes, conformers and spins, with the learned potential OrbMol-v2, 3 runs (16 to 44 atoms): 27 to 635 s each on 4 vCPUs (AMD EPYC).", "PBE0-D3(BJ) relaxations and vibrations, in the DFT code, 2 runs (28 to 44 atoms): 367 to 954 s each on 16 vCPUs (AMD EPYC).", "single points in four functionals, with PBE0's charges and bond orders, in the DFT code, 2 runs (28 to 44 atoms): 234 to 1,221 s each on 16 vCPUs (AMD EPYC, Intel Xeon).", "PBE0-D3(BJ) relaxations and vibrations, in the DFT code (16 atoms): 80 s on 4 vCPUs (AMD EPYC).", "single points in four functionals, with PBE0's charges and bond orders, in the DFT code (16 atoms): 75 s on 4 vCPUs (AMD EPYC).", "PBE0 single points without and with spin–orbit coupling, in the DFT code (44 atoms): 57 s on 16 vCPUs (AMD EPYC).", "CCSD(T) in a triple-zeta basis, and MP2 in a quadruple-zeta one, in the DFT code (44 atoms): 203 s on one H200.", "PBE0 single points without and with spin–orbit coupling, in the DFT code (28 atoms): 122 s on 8 vCPUs (AMD EPYC).", "CCSD(T) in a triple-zeta basis, and MP2 in a quadruple-zeta one, in the DFT code (28 atoms): 174 s on one H100.", "PBE0 single points without and with spin–orbit coupling, in the DFT code (16 atoms): 36 s on 4 vCPUs (AMD EPYC).", "CCSD(T) in a triple-zeta basis, and MP2 in a quadruple-zeta one, in the DFT code (16 atoms): 175 s on 16 vCPUs (AMD EPYC).", "PBE0-D3(BJ) single points of the two unrelaxed fragments, in the DFT code (28 atoms): 30 s on 16 vCPUs (AMD EPYC)."]}